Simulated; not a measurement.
{"formula": "CaCuGe2O6", "space_group": "P2_1/c", "property": "band gap", "method": {"name": "HSE06, without phonons or spin–orbit coupling", "program": "dft", "known_error": "In our tests on nine magnetic oxides of copper, HSE06's gap was always wider than the measured one, by 1.4 eV on average."}, "notes": ["Whether the gap is direct is judged in the zone of the magnetic cell, which is twice as large as the crystal's primitive cell and folds its bands.", "Excitations within a partly filled d shell can absorb light far below this gap.", "The remaining notes are on the crystal's structure and ground state.", "r²SCAN can choose the wrong magnetic order, or give one to a crystal that really has none."], "values": {"band_gap_eV": 4.15, "gap_type": "indirect, but nearly direct", "least_direct_gap_eV": 4.18, "sizes_of_the_largest_moments_within_atomic_spheres_μB": {"Cu": 0.76}}, "structure": {"cell": {"a": 10.115, "b": 9.236, "c": 5.188, "beta": 104.35}, "sites": [["Ca", "4e", 0.213, 0.0454, 0.0267], ["Cu", "4e", 0.2743, 0.661, 0.0258], ["Ge", "4e", 0.0073, 0.1488, 0.4193], ["Ge", "4e", 0.4487, 0.1507, 0.6517], ["O", "4e", 0.0608, 0.523, 0.822], ["O", "4e", 0.0999, 0.2522, 0.696], ["O", "4e", 0.1613, 0.6817, 0.2746], ["O", "4e", 0.3474, 0.0151, 0.7226], ["O", "4e", 0.3745, 0.635, 0.7589], ["O", "4e", 0.3978, 0.1912, 0.3038]], "relaxed_in": "r²SCAN", "starting_structure": "a measured one from the Crystallography Open Database"}, "ground_state": {"method": "r²SCAN", "program": "dft", "energy_above_hull_meV_per_atom": 38, "band_gap_eV": 1.57, "magnetic_order": "antiferromagnetic"}, "run_times": {"this_property": ["HSE06 single point with band energies (80 atoms, 6 k-points, bands at 2 k-points, spin-polarised): 1.9 min on 32 vCPUs (AMD EPYC)."]}}